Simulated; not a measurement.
{"formula": "TiTa6Rh", "space_group": "Amm2", "property": "electric field gradients and quadrupole couplings", "method": {"name": "r²SCAN", "program": "dft", "known_error": "In our tests on 74 crystals, 83 quadrupole couplings of various elements lay typically 10% from the measured ones, and within 25% four times in five, though small ones can be far off."}, "notes": ["The gradients are for atoms at rest. Vzz is the tensor's principal value of largest size. A coupling is the size of eQVzz/h, for the isotope's tabulated quadrupole moment Q (Stone, IAEA, INDC(NDS)-0833, 2021). A site's number counts its element's sites in the structure's order.", "Spin–orbit coupling is left out, which can move the gradients at and beside Ta. In our tests it moved some heavy elements' by next to nothing, and Bi's in Bi₂Se₃ by over half."], "caution": "Some of these results are doubtful; see the notes after them.", "values": {"sites": {"Ti": {"Vzz_1e21_V_per_m2": 0.44, "asymmetry": 0.88, "Vzz_axis": "along c", "isotope": "49Ti", "quadrupole_coupling_size_MHz": 2.62, "highest_NQR_line_MHz": 0.515}, "Ta1": {"Vzz_1e21_V_per_m2": 1.93, "asymmetry": 0.54, "isotope": "181Ta", "quadrupole_coupling_size_MHz": 148, "highest_NQR_line_MHz": 30.8}, "Ta2": {"Vzz_1e21_V_per_m2": 4.38, "asymmetry": 0.71, "isotope": "181Ta", "quadrupole_coupling_size_MHz": 336, "highest_NQR_line_MHz": 68.0}, "Ta3": {"Vzz_1e21_V_per_m2": -2.59, "asymmetry": 0.41, "isotope": "181Ta", "quadrupole_coupling_size_MHz": 199, "highest_NQR_line_MHz": 41.8}, "Ta4": {"Vzz_1e21_V_per_m2": 22.9, "asymmetry": 0.14, "isotope": "181Ta", "quadrupole_coupling_size_MHz": 1759, "highest_NQR_line_MHz": 376}, "Rh": {"Vzz_1e21_V_per_m2": 10.2, "asymmetry": 0.23}}}, "structure": {"cell": {"a": 3.267, "b": 9.215, "c": 9.142}, "sites": [["Ti", "2a", 0, 0, 0], ["Ta", "2a", 0, 0, 0.488], ["Ta", "2b", 0.5, 0, 0.7441], ["Ta", "4d", 0, 0.2467, 0.2408], ["Ta", "4e", 0.5, 0.2493, 0.492], ["Rh", "2b", 0.5, 0, 0.2407]], "relaxed_in": "r²SCAN", "starting_structure": "a calculated one from the Alexandria database"}, "ground_state": {"method": "r²SCAN", "program": "dft", "energy_above_hull_meV_per_atom": 36, "magnetic_order": "none"}, "notes_on_the_results": {"notes": ["At Ti, a coarser mesh of k-points changes the gradient by 7%.", "At Ta1, Ta2, Ta3, Ta4 and Rh, a coarser mesh of k-points may change the gradient by up to a quarter, or by 0.04 × 10²¹ V/m² where it is small.", "Where the asymmetry is near 1, Vzz's sign and axis say little."]}, "run_times": {"this_property": ["r²SCAN single point with electric field gradients, 2 runs (8 atoms): 15 s (1,300 k-points) and 32 s (2,754 k-points) on 16 vCPUs (AMD EPYC)."]}}